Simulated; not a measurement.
{"formula": "HfGeO4", "space_group": "I4_1/a", "property": "relaxed structure and ground state", "method": {"name": "vdW-DF-cx", "program": "VASP 6.6.1", "in_general": "The crystal is relaxed with density functional theory in VASP, a plane-wave PAW code, using vdW-DF-cx, a nonlocal van der Waals functional, with spin. DFT starts from a learned potential's guess (PET-MAD or PET-OMat) where that lies near the starting structure, and from the starting structure too where the guess goes far. A few collinear magnetic orders are tried wherever a moment survives, and the relaxation keeps the starting symmetry unless such an order lowers it. All this is at 0 K, for perfectly ordered crystals, without zero-point energy, spin–orbit coupling or a Hubbard U. VASP gives the energies, forces and stresses, and our own optimiser moves the atoms and the cell, with the stress corrected for the finite cutoff."}, "structure": {"origin_choice": 2, "cell": {"a": 4.858, "c": 10.488}, "sites": [["Hf", "4a", 0, 0.25, 0.125], ["Ge", "4b", 0, 0.25, 0.625], ["O", "16f", 0.1737, 0.0188, 0.2921]], "relaxed_in": "vdW-DF-cx", "starting_structure": "a measured one from the Crystallography Open Database", "before_relaxation": {"space_group": "I4_1/a", "origin_choice": 2, "cell": {"a": 4.862, "c": 10.497}, "sites": [["Hf", "4a", 0, 0.25, 0.125], ["Ge", "4b", 0, 0.25, 0.625], ["O", "16f", 0.1739, 0.0178, 0.2919]]}}, "values": {"volume_Å3_per_atom": 10.31, "density_g_per_cm3": 8.46, "formation_energy_eV_per_atom": -2.73, "band_gap_eV": 4.24, "least_direct_gap_eV": 4.36, "magnetic_order": "none"}, "measured": ["Measured at an unlisted temperature: a = 4.862 Å and c = 10.497 Å (Ennaciri et al., Journal of the Less Common Metals, 1986; COD 1001684). The relaxed volume is 0.2% smaller. In the measured cell, the relaxed fractional coordinates put every atom within 0.01 Å of its measured place."], "notes_on_the_results": {"notes": ["Relaxed HfGeO₄: space group I4_1/a, 12 atoms in the primitive cell, 10.31 Å³ per atom, 8.46 g/cm³", "Neighbours: Hf has 8 O (4 at 2.13 and 4 at 2.25 Å) [HfO₈ triangular dodecahedron]. Ge has 4 O at 1.78 Å [GeO₄ tetrahedron, angles 104 to 122°]. O has 1 Ge at 1.78 Å and 2 Hf at 2.13 and 2.25 Å. The shortest Hf–Ge distance is 3.44 Å, Hf–Hf 3.57 Å and Ge–Ge 3.57 Å.", "Formation energy: −2.730 eV per atom, from hcp Hf (space group P6_3/mmc), Ge (space group Fd-3m) and O₂ molecules.", "Magnetism: no moments survive from a start with parallel spins.", "Band gap (vdW-DF-cx): 4.24 eV, indirect, from Γ to a point near k = (0.58, 0.14, 0). The least direct gap is 4.36 eV, at Γ. Here k is in the reciprocal axes of the conventional cell."]}, "run_times": {"this_calculation": ["VASP, vdW-DF-cx single point, 2 runs (12 atoms): 46 s (36 k-points, spin-polarised, light settings) and 70 s (144 k-points) on 16 vCPUs (AMD EPYC).", "The learned potential PET-OMat, finite-difference Hessian to precondition DFT's relaxation (12 atoms): 10 s on 4 vCPUs (AMD EPYC).", "VASP, vdW-DF-cx relaxation (12 atoms, 36 k-points, 3 steps): 1.7 min on 16 vCPUs (AMD EPYC).", "VASP, vdW-DF-cx single point with band energies (12 atoms, 75 k-points, bands at 130 k-points): 2.1 min on 16 vCPUs (AMD EPYC).", "Together these used 92 vCPU-minutes."]}}